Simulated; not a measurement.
{"formula": "ZrMoGe", "space_group": "Pnma", "property": "Bader charges", "method": {"name": "r²SCAN, with Bader's analysis of the density", "program": "our DFT code", "known_error": "In our tests on over 100 crystals, our DFT code's and VASP's mean charges of an element differed by 0.01 e in the median, and by about 0.3 e at most, in perchlorates, where our DFT code's match a calculation with all the electrons."}, "notes": ["A Bader charge is not an oxidation state: in a salt it's usually smaller, and in an alloy it also counts how the atoms share the space.", "Our own script averages the atoms' charges, and gives any maximum of the density on a bond between two like atoms of a non-metal or metalloid to those atoms.", "Electrons between the atoms, as in an electride, count as an atom's unless the density has a maximum there."], "values": {"mean_charges_e": {"Zr": 1.42, "Mo": -0.12, "Ge": -1.31}, "mean_basin_volumes_Å3": {"Zr": 14.6, "Mo": 18.3, "Ge": 19.5}}, "structure": {"cell": {"a": 7.028, "b": 3.574, "c": 8.343}, "sites": [["Zr", "4c", 0.0485, 0.25, 0.1676], ["Mo", "4c", 0.1277, 0.25, 0.5598], ["Ge", "4c", 0.2509, 0.25, 0.8615]], "relaxed_in": "r²SCAN", "starting_structure": "a calculated one from the Materials Project"}, "ground_state": {"method": "r²SCAN", "program": "our DFT code", "energy_above_hull_meV_per_atom": 0, "magnetic_order": "none"}, "run_times": {"this_property": ["Our DFT code, r²SCAN single point with Bader charges (12 atoms, 400 k-points): 53 s on 4 vCPUs (AMD EPYC)."]}}